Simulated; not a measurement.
{"formula": "Na2CdRh2O6", "space_group": "C2/m", "property": "band gap", "method": {"name": "HSE06, without phonons or spin–orbit coupling", "program": "dft", "known_error": "In our one test on a magnet of a 4d or 5d metal HSE06's gap was about 2 eV wider than the measured one, and in 44 magnetic insulators of 3d metals it missed by 0.7 eV on average."}, "notes": ["The least direct gap is taken within one spin.", "HSE06's band edges were sought on its k-mesh, at points where the ground state's bands lie at or near their edges, and where its own levels pointed to a narrower gap. So a place that symmetry doesn't fix is usually taken from those bands, and is only rough.", "An atomic sphere holds only a third to three quarters of a 4d or 5d ion's spin.", "Coordinates of k are in the reciprocal axes of the conventional cell.", "The remaining notes are on the crystal's structure and ground state.", "Without a U, r²SCAN can turn an insulating oxide or halide with moments into a metal.", "r²SCAN can give a metal moments that are too large, or that the real one lacks, and can choose the wrong order."], "caution": "Some of these results are doubtful; see the notes after them.", "structure": {"cell": {"a": 5.321, "b": 9.538, "c": 5.683, "beta": 108.11}, "sites": [["Na", "4g", 0, 0.1626, 0], ["Cd", "2c", 0, 0, 0.5], ["Rh", "4h", 0, 0.3361, 0.5], ["O", "4i", 0.3027, 0, 0.2972], ["O", "8j", 0.2457, 0.1892, 0.6974]], "relaxed_in": "r²SCAN", "starting_structure": "a calculated one from the Alexandria database"}, "values": {"band_gap_eV": 0.79, "gap_type": "indirect", "valence_top_at": "near k = (0.4, 0, −0.2)", "conduction_bottom_at": "zone-boundary point k = (0, 1, 0.5)", "least_direct_gap_eV": 0.92, "least_direct_gap_at": "zone-boundary point k = (0, 1, 0.5)", "sizes_of_the_largest_moments_within_atomic_spheres_μB": {"Rh": 0.58}}, "ground_state": {"method": "r²SCAN", "program": "dft", "energy_above_hull_meV_per_atom": 71, "band_gap_eV": 0.0, "magnetic_order": "ferromagnetic", "kind_of_order_is_decided_in_this_method": false}, "notes_on_the_results": {"notes": ["Both edges belong to the minority spin.", "HSE06 can hold up moments and open a false gap in a compound of a 4d or 5d metal that is really a metal, as many ruthenates and molybdates are.", "The structure was relaxed as a metal's, since r²SCAN leaves it no gap.", "The remaining notes are on the crystal's structure and ground state.", "The magnetic order is undecided, since the lowest states are too close to rank with confidence.", "The ground state leaves out spin–orbit coupling, which is strong on Rh, and can change or remove the moments, and with them the order and any gap."]}, "run_times": {"this_property": ["HSE06 single point with band energies, 3 runs (11 atoms, 5×5×5 k-mesh, spin-polarised): from 53 s (bands at 15 k-points) to 71 s (bands at 16 k-points) on 16 vCPUs, summing to 3.1 min.", "PBEsol+U single point, 5 runs (11 atoms, 3×3×3 k-mesh, spin-polarised): 7 to 28 s each on 4 vCPUs (Intel Xeon), summing to 87 s.", "PBEsol+U search for the lowest filling of the orbitals (11 atoms, 3×3×3 k-mesh, spin-polarised, light settings): 2.5 min on 4 vCPUs (Intel Xeon).", "Together these used 66 vCPU-minutes."]}}